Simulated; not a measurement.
{"material": "amorphous AlGaO₃ on monolayer WS₂", "family": "amorphous insulators on monolayer channels", "design": {"channel": "WS2", "host": "Al", "guest": "Ga", "share": 0.5, "nitrogen": 0}, "what": "one periodic stack of amorphous AlGaO₃ and monolayer WS₂, with two interfaces", "formula": "Al27Ga27W12H8O85S24", "method": "A stack is periodic, with one perfect trigonal prismatic sheet of 12 formula units between the two faces of a film of the insulator. The film was melted and quenched alone by the learned potential PET-MAD, with every mass set to 25 u, and four hydrogens on each face, which extra anions balance (two H₂O in an oxide). Restraints kept it within 21 Å, the anions apart, and each hydrogen on an anion near its face. That potential, with D3's dispersion, laid the sheet on the film and set the stack's height. Then r²SCAN+rVV10 relaxed its atoms for up to about eight steps at Γ, and r²SCAN at one other k-point lined up the sheet and the film's middle by the potentials at their atoms. The insulator's edges are medians over 6 cells of the glass alone, which PET-MAD quenched and r²SCAN relaxed. They are from PBE0 with 1/ε∞ of exact exchange, in one snapshot of PET-MAD's zero-point and 300 K vibrations. The sheet is cut from the 2H crystal, as r²SCAN+rVV10 relaxes that. Its edges are the free sheet's in HSE06, each moved as spin–orbit coupling moves r²SCAN's. The code is our DFT code, but for the crystal, the spin–orbit shifts and the glass's ε∞, which are VASP's.", "check_against_measurements": {"summary": "This method failed its check, against 20 barriers for holes by photoemission on MoS₂ and WS₂ of one or more layers. A change of insulator was 1.31 eV off (root mean square), where 0.5 was allowed and predicting no change gives 1.28. The values were 1.0 eV off, and the worst, one each of TiO₂ and ZnO, 2.5 eV. Three changes of channel on silica were 0.95 eV off, against 0.57. Six conduction edges by internal photoemission were from 0.4 eV too low to 1.4 eV too high. These figures are from before hydrogen was tethered to the anions in the melt. The channel's gap, which the barrier for electrons subtracts, is unchecked, as are the density, the permittivity and the bonds.", "properties": {}}, "caveats": ["The barriers rest on the dipoles of the film's faces, which the potential and the assumed amount of hydrogen set, and the standard errors leave that out. The potential feels no long-range field, and nothing keeps a film unpolarised. So a stack's barriers are for the film's middle, between faces whose own can differ by 2 eV. An insulator that is grown on a sheet may meet it quite differently, and its screening of the sheet's gap isn't included.", "A stack has a gap if r²SCAN gives it over 0.3 eV at its one k-point. The others are averaged in, and the mean is unsound if they are the majority.", "By our own rule, a cell is partly crystallised if its cations' strongest Bragg peak is over half a perfect crystal's. Glassy ones have 0.15 to 0.4 of it, and some lie between.", "The hybrid's gaps of these glasses can miss those of real films by about 2 eV either way. Silica's is 9.9 eV against a measured 8.9 (Afanas'ev and Stesmans, 2000).", "The quick quench leaves defects in some films, such as molecules of water, or silicon with under four anions."], "against_photoemission": "This very pair wasn't compared. In the check's Al₂O₃ on monolayer WS₂, the barrier for holes is 0.32 eV above one group's measured value. This design may miss by another amount.", "this_stack": {"electron_barrier_ev": 0.355, "hole_barrier_ev": 3.38, "r2scan_gap_at_one_k_point_ev": 2.226}, "mean_of_all_stacks": {"electron_barrier_ev": 0.627, "hole_barrier_ev": 3.11, "percent_with_a_gap": 100.0}, "partly_crystallised": false, "strongest_bragg_peak_of_the_cations": 0.202, "closest_pair_across_without_hydrogen": {"atoms": "S–O", "angstrom": 2.92}, "hydrogens_on_no_anion": 0, "oxygens_with_two_or_more_hydrogens": 2, "quench_ps": 15.3, "structure_from_learned_potential": {"lattice_angstrom": [[10.97, 0.0, 0.0], [-5.485, 9.5, 0.0], [0.0, 0.0, 26.549]], "sites_fractional": [["W", 0.1612, 0.6533, 0.0618], ["S", 0.8266, 0.3184, 0.0035], ["S", 0.8287, 0.3212, 0.1212], ["W", 0.3283, 0.9873, 0.0624], ["S", 0.9944, 0.6535, 0.0028], ["S", 0.9947, 0.6534, 0.1203], ["W", 0.1616, 0.154, 0.0622], ["S", 0.8276, 0.8205, 0.0035], ["S", 0.8273, 0.8196, 0.1204], ["W", 0.3277, 0.4865, 0.0622], ["S", 0.9936, 0.1525, 0.0036], ["S", 0.9951, 0.154, 0.1212], ["W", 0.4935, 0.8192, 0.0634], ["S", 0.1613, 0.4865, 0.0029], ["S", 0.1611, 0.4873, 0.1208], ["W", 0.4946, 0.3199, 0.0624], ["S", 0.1616, 0.9872, 0.0033], ["S", 0.1607, 0.9869, 0.1206], ["W", 0.6608, 0.653, 0.0622], ["S", 0.3286, 0.3203, 0.0034], ["S", 0.3281, 0.3206, 0.1211], ["W", 0.8283, 0.9867, 0.0629], ["S", 0.4948, 0.6544, 0.0038], ["S", 0.4946, 0.6527, 0.1214], ["W", 0.6612, 0.1535, 0.063], ["S", 0.3296, 0.8213, 0.0036], ["S", 0.3262, 0.8198, 0.1213], ["W", 0.8284, 0.4866, 0.0619], ["S", 0.4959, 0.1535, 0.0038], ["S", 0.4948, 0.1539, 0.1215], ["W", 0.9946, 0.8198, 0.0619], ["S", 0.6614, 0.4865, 0.0034], ["S", 0.6626, 0.4875, 0.1209], ["W", 0.9947, 0.3202, 0.0621], ["S", 0.6607, 0.9852, 0.0058], ["S", 0.6614, 0.9869, 0.1221], ["O", 0.8407, 0.7392, 0.5338], ["O", 0.7561, 0.4117, 0.7452], ["Al", 0.9224, 0.0099, 0.796], ["Al", 0.6983, 0.1031, 0.844], ["O", 0.7618, 0.2907, 0.8338], ["Al", 0.1134, 0.8526, 0.3302], ["O", 0.8004, 0.3488, 0.4903], ["Ga", 0.4298, 0.0633, 0.7788], ["O", 0.6496, 0.0947, 0.5473], ["O", 0.4922, 0.2555, 0.7881], ["Ga", 0.5644, 0.5448, 0.4642], ["Al", 0.3125, 0.6485, 0.6373], ["Ga", 0.4744, 0.2938, 0.6188], ["O", 0.4747, 0.9612, 0.3881], ["Al", 0.891, 0.9977, 0.3229], ["Ga", 0.427, 0.9577, 0.6141], ["O", 0.6873, 0.5524, 0.6224], ["O", 0.6145, 0.7062, 0.4341], ["O", 0.1366, 0.6763, 0.7265], ["O", 0.7853, 0.8421, 0.8072], ["O", 0.7448, 0.607, 0.2741], ["Ga", 0.3043, 0.7641, 0.2983], ["O", 0.2955, 0.9327, 0.3109], ["O", 0.4268, 0.1915, 0.3667], ["O", 0.2207, 0.5756, 0.2746], ["Al", 0.7794, 0.4098, 0.4302], ["O", 0.5279, 0.5494, 0.5341], ["Ga", 0.6805, 0.6846, 0.5734], ["O", 0.3686, 0.0946, 0.6074], ["O", 0.2248, 0.1389, 0.4527], ["O", 0.4894, 0.8604, 0.2673], ["O", 0.1191, 0.1209, 0.6273], ["Ga", 0.2988, 0.4066, 0.682], ["Al", 0.0726, 0.2718, 0.3585], ["Al", 0.2703, 0.7025, 0.5193], ["O", 0.0634, 0.4169, 0.8534], ["O", 0.5571, 0.0123, 0.8033], ["O", 0.089, 0.9528, 0.5312], ["Al", 0.453, 0.0677, 0.3386], ["O", 0.9855, 0.89, 0.3085], ["O", 0.6782, 0.8828, 0.706], ["O", 0.9862, 0.3787, 0.75], ["O", 0.7451, 0.156, 0.7281], ["Ga", 0.6244, 0.2318, 0.5199], ["O", 0.9001, 0.9352, 0.4527], ["Ga", 0.2015, 0.2897, 0.4713], ["O", 0.0931, 0.692, 0.3118], ["O", 0.0324, 0.0898, 0.3683], ["O", 0.668, 0.9808, 0.4608], ["O", 0.9526, 0.3114, 0.5713], ["O", 0.4347, 0.4928, 0.7333], ["O", 0.6082, 0.0018, 0.6356], ["O", 0.6558, 0.0623, 0.9054], ["O", 0.3943, 0.8739, 0.5519], ["Ga", 0.78, 0.4607, 0.6029], ["Al", 0.2765, 0.7412, 0.7694], ["O", 0.6291, 0.8283, 0.5652], ["Al", 0.0336, 0.2055, 0.589], ["O", 0.4216, 0.7628, 0.4791], ["Al", 0.0944, 0.8734, 0.7747], ["Ga", 0.601, 0.8028, 0.3052], ["O", 0.2311, 0.6523, 0.8293], ["O", 0.7071, 0.6587, 0.7282], ["Al", 0.9192, 0.2182, 0.7103], ["Al", 0.8628, 0.7828, 0.2608], ["Ga", 0.0732, 0.0075, 0.4191], ["Al", 0.7765, 0.6846, 0.792], ["O", 0.0923, 0.8265, 0.6089], ["O", 0.9628, 0.7967, 0.2088], ["Ga", 0.4076, 0.7757, 0.4109], ["O", 0.0969, 0.8579, 0.3985], ["O", 0.9372, 0.5637, 0.5642], ["Al", 0.0926, 0.7232, 0.436], ["O", 0.1123, 0.9151, 0.707], ["Al", 0.0944, 0.4891, 0.4215], ["Al", 0.9275, 0.3121, 0.8107], ["O", 0.2903, 0.7962, 0.6494], ["Ga", 0.4277, 0.2526, 0.4282], ["O", 0.9541, 0.5477, 0.4252], ["O", 0.1994, 0.4859, 0.6654], ["O", 0.2132, 0.6789, 0.4102], ["Al", 0.6781, 0.3794, 0.8063], ["O", 0.6037, 0.3396, 0.5667], ["O", 0.7453, 0.2604, 0.3912], ["Ga", 0.6194, 0.0975, 0.4255], ["O", 0.87, 0.4095, 0.2853], ["O", 0.7295, 0.9061, 0.3608], ["Ga", 0.5882, 0.9682, 0.7333], ["O", 0.488, 0.6897, 0.6513], ["O", 0.5318, 0.3161, 0.685], ["Ga", 0.1784, 0.0168, 0.5911], ["O", 0.7557, 0.3066, 0.6393], ["Ga", 0.349, 0.47, 0.5622], ["O", 0.5183, 0.6105, 0.2856], ["Ga", 0.782, 0.2408, 0.3166], ["O", 0.4839, 0.0603, 0.7128], ["Al", 0.7312, 0.8806, 0.4263], ["O", 0.243, 0.3475, 0.333], ["Ga", 0.9709, 0.4378, 0.5257], ["Al", 0.7879, 0.6766, 0.6701], ["Ga", 0.9124, 0.9339, 0.5224], ["O", 0.2663, 0.2406, 0.7159], ["Al", 0.0432, 0.5153, 0.3029], ["O", 0.9239, 0.1813, 0.6468], ["Al", 0.0131, 0.7547, 0.5483], ["O", 0.6004, 0.1153, 0.3009], ["O", 0.1317, 0.7509, 0.5013], ["O", 0.6828, 0.5286, 0.8253], ["O", 0.3755, 0.3886, 0.6204], ["O", 0.8982, 0.0617, 0.5573], ["Al", 0.1173, 0.773, 0.6703], ["O", 0.2931, 0.6034, 0.5717], ["O", 0.0892, 0.3191, 0.4285], ["O", 0.191, 0.3014, 0.5415], ["O", 0.4129, 0.7071, 0.3471], ["O", 0.1361, 0.5224, 0.4904], ["Al", 0.6499, 0.8595, 0.6368], ["O", 0.9269, 0.6345, 0.6751], ["Ga", 0.6571, 0.2496, 0.7008], ["Al", 0.5613, 0.9071, 0.5218], ["O", 0.5125, 0.1559, 0.4652], ["Ga", 0.335, 0.5198, 0.3107], ["O", 0.0585, 0.4334, 0.3574], ["O", 0.9743, 0.1024, 0.735], ["O", 0.3879, 0.3953, 0.4511], ["O", 0.266, 0.8958, 0.7894], ["O", 0.6362, 0.436, 0.4379], ["O", 0.7823, 0.8074, 0.6325], ["Ga", 0.1024, 0.0786, 0.697], ["O", 0.7752, 0.8823, 0.2703], ["Al", 0.444, 0.3351, 0.738], ["O", 0.4365, 0.7677, 0.7484], ["Ga", 0.7775, 0.1649, 0.6024], ["O", 0.8679, 0.1302, 0.8227], ["O", 0.9481, 0.6986, 0.7813], ["O", 0.0771, 0.0035, 0.8027], ["Ga", 0.9442, 0.5498, 0.737], ["Ga", 0.5478, 0.6903, 0.7216], ["O", 0.9096, 0.1732, 0.3174], ["H", 0.5372, 0.9662, 0.2722], ["H", 0.5906, 0.5793, 0.281], ["H", 0.7728, 0.5358, 0.2744], ["H", 0.0423, 0.886, 0.2001], ["H", 0.624, 0.9688, 0.9173], ["H", 0.2474, 0.7147, 0.8572], ["H", 0.0495, 0.4024, 0.8891], ["H", 0.1535, 0.54, 0.8416]]}, "structure_after_r2scan": {"lattice_angstrom": [[10.97, 0.0, 0.0], [-5.485, 9.5, 0.0], [0.0, 0.0, 26.549]], "sites_fractional": [["W", 0.14, 0.5756, 0.0599], ["S", 0.8078, 0.2429, 0.001], ["S", 0.8073, 0.2422, 0.1192], ["W", 0.3081, 0.9091, 0.0592], ["S", 0.9737, 0.5751, 0.0006], ["S", 0.9736, 0.5762, 0.1191], ["W", 0.1406, 0.0756, 0.059], ["S", 0.8071, 0.7418, 0.0002], ["S", 0.8058, 0.7401, 0.1183], ["W", 0.3072, 0.4086, 0.0595], ["S", 0.973, 0.0753, 0.0004], ["S", 0.9743, 0.075, 0.1187], ["W", 0.473, 0.7407, 0.0602], ["S", 0.1397, 0.4088, 0.0006], ["S", 0.1407, 0.4089, 0.1188], ["W", 0.4738, 0.2416, 0.0592], ["S", 0.1406, 0.9084, 0.0001], ["S", 0.1417, 0.9095, 0.1177], ["W", 0.6399, 0.5749, 0.0592], ["S", 0.3074, 0.2424, 0.0001], ["S", 0.307, 0.2415, 0.1183], ["W", 0.8075, 0.9079, 0.0598], ["S", 0.4733, 0.5753, 0.0004], ["S", 0.4736, 0.5743, 0.119], ["W", 0.6409, 0.0758, 0.0598], ["S", 0.3073, 0.7414, 0.0007], ["S", 0.3068, 0.7424, 0.119], ["W", 0.8076, 0.4089, 0.0599], ["S", 0.4749, 0.0754, 0.0003], ["S", 0.4739, 0.0756, 0.1187], ["W", 0.9735, 0.7418, 0.0595], ["S", 0.6412, 0.4084, 0.0003], ["S", 0.6398, 0.4083, 0.1185], ["W", 0.9735, 0.2419, 0.0599], ["S", 0.6397, 0.9069, 0.0019], ["S", 0.6409, 0.9084, 0.1191], ["O", 0.8466, 0.7591, 0.5339], ["O", 0.7611, 0.4301, 0.7465], ["Al", 0.9287, 0.03, 0.7969], ["Al", 0.704, 0.1182, 0.8453], ["O", 0.763, 0.3056, 0.8348], ["Al", 0.1146, 0.8706, 0.3311], ["O", 0.8021, 0.3669, 0.4913], ["Ga", 0.4376, 0.0819, 0.7799], ["O", 0.6524, 0.1117, 0.5484], ["O", 0.4963, 0.2737, 0.789], ["Ga", 0.5673, 0.5644, 0.4653], ["Al", 0.3179, 0.6672, 0.638], ["Ga", 0.4783, 0.3115, 0.6198], ["O", 0.4772, 0.9817, 0.3882], ["Al", 0.8939, 0.0157, 0.3236], ["Ga", 0.4326, 0.9761, 0.6142], ["O", 0.6942, 0.5716, 0.6226], ["O", 0.6274, 0.7292, 0.4372], ["O", 0.1427, 0.694, 0.7277], ["O", 0.7913, 0.8615, 0.8073], ["O", 0.7455, 0.6267, 0.2724], ["Ga", 0.3072, 0.7846, 0.2983], ["O", 0.2968, 0.9521, 0.3118], ["O", 0.4288, 0.2117, 0.3679], ["O", 0.2248, 0.5966, 0.2752], ["Al", 0.7811, 0.4278, 0.4311], ["O", 0.5318, 0.5662, 0.5352], ["Ga", 0.6862, 0.7038, 0.5735], ["O", 0.3735, 0.1125, 0.6086], ["O", 0.2301, 0.1618, 0.4539], ["O", 0.4935, 0.8816, 0.2692], ["O", 0.1241, 0.1395, 0.6284], ["Ga", 0.3042, 0.4254, 0.683], ["Al", 0.0744, 0.2911, 0.3587], ["Al", 0.2742, 0.7201, 0.5196], ["O", 0.0632, 0.4451, 0.8544], ["O", 0.5643, 0.0299, 0.8035], ["O", 0.095, 0.9721, 0.5321], ["Al", 0.4543, 0.0884, 0.3389], ["O", 0.9852, 0.906, 0.3099], ["O", 0.6858, 0.9019, 0.7059], ["O", 0.9908, 0.3972, 0.7514], ["O", 0.7514, 0.1755, 0.7276], ["Ga", 0.6263, 0.2477, 0.5206], ["O", 0.9075, 0.9621, 0.4539], ["Ga", 0.2043, 0.3121, 0.4718], ["O", 0.0948, 0.7103, 0.3131], ["O", 0.0374, 0.1098, 0.3684], ["O", 0.6699, 0.0006, 0.4613], ["O", 0.9552, 0.3287, 0.571], ["O", 0.44, 0.5123, 0.7342], ["O", 0.6127, 0.0188, 0.6366], ["O", 0.664, 0.0742, 0.9063], ["O", 0.3981, 0.8918, 0.5521], ["Ga", 0.7823, 0.477, 0.6021], ["Al", 0.2848, 0.7615, 0.7694], ["O", 0.6333, 0.8462, 0.5653], ["Al", 0.0389, 0.2255, 0.5901], ["O", 0.425, 0.78, 0.479], ["Al", 0.1013, 0.8926, 0.7763], ["Ga", 0.6047, 0.8225, 0.306], ["O", 0.2541, 0.6681, 0.828], ["O", 0.7135, 0.6776, 0.7284], ["Al", 0.9262, 0.2383, 0.7114], ["Al", 0.8654, 0.803, 0.2604], ["Ga", 0.0793, 0.0303, 0.4197], ["Al", 0.7819, 0.7036, 0.7925], ["O", 0.0958, 0.8445, 0.61], ["O", 0.9732, 0.8212, 0.2105], ["Ga", 0.4088, 0.7966, 0.4111], ["O", 0.0993, 0.8779, 0.3996], ["O", 0.9409, 0.5822, 0.5643], ["Al", 0.0947, 0.7425, 0.4369], ["O", 0.1191, 0.9338, 0.7083], ["Al", 0.0962, 0.508, 0.4216], ["Al", 0.931, 0.3322, 0.8123], ["O", 0.2951, 0.8145, 0.6501], ["Ga", 0.4318, 0.2747, 0.4292], ["O", 0.9558, 0.5664, 0.4266], ["O", 0.2046, 0.5043, 0.6659], ["O", 0.2148, 0.6984, 0.411], ["Al", 0.6818, 0.3969, 0.8078], ["O", 0.605, 0.3565, 0.567], ["O", 0.7477, 0.2802, 0.3918], ["Ga", 0.6214, 0.1172, 0.4257], ["O", 0.8744, 0.4272, 0.2843], ["O", 0.7327, 0.9252, 0.362], ["Ga", 0.596, 0.9889, 0.7322], ["O", 0.4933, 0.7079, 0.6516], ["O", 0.5368, 0.3361, 0.6859], ["Ga", 0.183, 0.0351, 0.5923], ["O", 0.7579, 0.3244, 0.6392], ["Ga", 0.3532, 0.4883, 0.5633], ["O", 0.5215, 0.6301, 0.2874], ["Ga", 0.7845, 0.2598, 0.3163], ["O", 0.4907, 0.0812, 0.7135], ["Al", 0.7376, 0.9033, 0.4274], ["O", 0.2448, 0.3671, 0.333], ["Ga", 0.9747, 0.4562, 0.5258], ["Al", 0.7944, 0.6957, 0.6703], ["Ga", 0.9191, 0.9547, 0.5233], ["O", 0.2711, 0.2595, 0.7169], ["Al", 0.0465, 0.5349, 0.3026], ["O", 0.9319, 0.2049, 0.6477], ["Al", 0.0179, 0.7734, 0.5491], ["O", 0.6019, 0.1368, 0.3013], ["O", 0.1355, 0.7684, 0.5022], ["O", 0.688, 0.5477, 0.8257], ["O", 0.3803, 0.4073, 0.6212], ["O", 0.9026, 0.079, 0.5598], ["Al", 0.1228, 0.7916, 0.6714], ["O", 0.2974, 0.622, 0.5723], ["O", 0.0894, 0.3369, 0.4287], ["O", 0.1946, 0.3206, 0.5424], ["O", 0.415, 0.7259, 0.3483], ["O", 0.1404, 0.5397, 0.4906], ["Al", 0.6555, 0.8777, 0.6369], ["O", 0.933, 0.6537, 0.6763], ["Ga", 0.6632, 0.2703, 0.7015], ["Al", 0.5646, 0.9246, 0.5219], ["O", 0.5138, 0.1733, 0.4661], ["Ga", 0.3375, 0.5399, 0.3114], ["O", 0.0608, 0.4534, 0.3576], ["O", 0.9799, 0.1209, 0.7356], ["O", 0.3894, 0.4199, 0.4503], ["O", 0.2729, 0.9144, 0.7892], ["O", 0.6354, 0.4516, 0.4392], ["O", 0.7877, 0.8256, 0.6326], ["Ga", 0.1082, 0.0967, 0.6981], ["O", 0.7783, 0.9026, 0.271], ["Al", 0.4486, 0.354, 0.7391], ["O", 0.4447, 0.7897, 0.7477], ["Ga", 0.783, 0.1836, 0.603], ["O", 0.8752, 0.1507, 0.8234], ["O", 0.9541, 0.7177, 0.7823], ["O", 0.083, 0.0228, 0.8036], ["Ga", 0.9489, 0.57, 0.7381], ["Ga", 0.5545, 0.7099, 0.7219], ["O", 0.9112, 0.1913, 0.3185], ["H", 0.5412, 0.9875, 0.2739], ["H", 0.5934, 0.5994, 0.2806], ["H", 0.7725, 0.5549, 0.2716], ["H", 0.0638, 0.9042, 0.2083], ["H", 0.645, 0.9883, 0.9225], ["H", 0.3231, 0.7119, 0.8547], ["H", 0.0465, 0.4365, 0.8902], ["H", 0.1668, 0.5645, 0.8409]]}, "definitions": "The barrier for holes is the channel's valence edge less the insulator's, and that for electrons is the insulator's conduction edge less the channel's. By our own rule, the glass's valence edge passes over one filled level for every 20 anions, which in oxides usually puts it 0.2 to 0.7 eV under the highest, and with nitrogen can put it further. Its conduction edge passes over up to as many empty levels that are spread over fewer than ten atoms.", "run_times": ["r²SCAN and HSE06 on the channel in our DFT code, 2 runs (3 to 12 atoms): 22 to 28 s each on 16 vCPUs (AMD EPYC, Intel Xeon).", "melt, quench and vibrations of the glass with PET-MAD, 6 runs (125 atoms): 2,563 to 3,198 s each on 4 vCPUs (AMD EPYC).", "r²SCAN relaxation of the glass in our DFT code, 6 runs (125 atoms): 83 to 258 s each on 16 vCPUs (AMD EPYC).", "levels of the glass in our DFT code, once with HSE06 and twice with dielectric-dependent PBE0, 6 runs (125 atoms): 264 to 330 s each on 16 vCPUs (AMD EPYC).", "melt and quench of the film with PET-MAD, 16 runs (147 atoms): 2,239 to 4,071 s each on 4 vCPUs (AMD EPYC).", "relaxation of the sheet on the film with PET-MAD and D3, 16 runs (183 atoms): 421 to 1,337 s each on 4 vCPUs (AMD EPYC).", "r²SCAN+rVV10 relaxation of the stack in our DFT code, 16 runs (183 atoms): 69 to 133 s each on 16 vCPUs (AMD EPYC, Intel Xeon)."]}